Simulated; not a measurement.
{"material": "ZrO2 with Y on 12.5% of the cation sites, Ce on 6.25% of the cation sites and compensating vacancies on 3.12% of the O sites, stress-free", "series": ["Fluorite oxides with 4 Y on cation sites, 2 Ce on cation sites and 2 anion vacancies, in a cell of 32 formula units, stress-free: the host changes", "ZrO2 with 4 X on cation sites, 2 Ce on cation sites and 2 anion vacancies, in a cell of 32 formula units, stress-free: the element X changes", "ZrO2 with 4 Y on cation sites, 2 X on cation sites and 2 anion vacancies, in a cell of 32 formula units, stress-free: the element X changes", "ZrO2 with 2n Y on cation sites, n Ce on cation sites and n anion vacancies, in a cell of 32 formula units, stress-free: the number n changes"], "method": "Plane-wave PAW DFT in our DFT code, with static nuclei, in a neutral periodic cell of 32 formula units, Zr26Y4Ce2O62. Structures were searched with the learned potential PET-MAD, which also proposed the steps, and relaxed on r²SCAN+rVV10's forces at the k-point (¼, ¼, ¼). Values in r²SCAN, PBEsol and LDA are each relaxed again in that functional, on its own lattice, and HSE06's are single points on the r²SCAN+rVV10 structures. Energies, gaps and charges are taken on four k-points that include Γ, after a search for lower electronic states, which also tries spin in the main method, and in the others if the gap is narrow. A gap is between the last filled and the first empty level there, a defect's included. The smooth cutoff is centred at 570 eV, or 510 eV in HSE06. The cell's edges are free and its angles held, but for the monoclinic phase's own. The polar phase's long axis is a, its polar and spacer layers alternate along b, and its polar axis is c. Space groups are those of the pure oxides. Each phase was tested for a plateau by relaxing its atoms further, towards 0.001 eV/Å, and then its cell if they moved, and any fall of over 0.5 meV per formula unit was kept. The cations are in one fixed quasi-random arrangement. Coordinations are Hoppe's effective ones, with their weighted bond lengths. PET-MAD tried each compensating vacancy or guest anion on each site in turn, separately in each stress-free phase. With several such vacancies that reaches only a few of their arrangements, so a phase's lowest one may lie several to tens of meV per formula unit under the one that is given. The search for the tetragonal phase leans against forms in which Hf and Zr lose their eighth bond, and of two searches for a sevenfold phase, one that keeps it whole is preferred to one that half collapses. Two cells' levels are lined up by the mean electrostatic potential at their O atoms. There is no vibrational, surface or interface energy.", "known_errors": ["The checks against measurements give mean differences, for r²SCAN+rVV10 unless another method is named. Our marks were set beforehand. A value's is in brackets, and changes between compositions or stresses have to be within 50% of their size, with 80% going the right way.", "The polar phase's lattice constants, against measured ones of HfO2 with Ce, Y or Zr and of ZrO2: 0.6% off on 16 values (mark 1%). This met our marks.", "The HSE06 gap, against a film of Hf0.5Zr0.5O2: 6% too high on 1 value (mark 10%). This met our marks.", "The tetragonal phase's energy over the monoclinic's at 0 K, against the heats of that change in hot HfO2 and ZrO2: 28% too high on 2 values (mark 30%); the change is 98% off. This missed our marks.", "Whether the dopants with which one lab found a high remanent polarisation (Y, La, Sr, Ba, Nd, Sm and Er) favour polar over monoclinic HfO2, at 6.25%, more than those with a low one (Al, Ga, In, Mg, Co and Ni): 42 of 42 pairs go the right way. This met our marks. The order within either group wasn't tested.", "Which way HfO2's phases move with more Y, Sr, Ba, Mg or Ce, against experiment: 5 of 6 go the right way. This met our marks. The wrong one is Mg's.", "Other dopants weren't checked, nor the effects of vacancies or strain.", "VASP's r²SCAN+rVV10 differs by 6% on 23 energies (of 36 meV per formula unit on average).", "In undoped crystals, on 33 energies (of 47 meV per formula unit on average), the differences from the RPA are 6% for r²SCAN+rVV10, 33% for r²SCAN, 13% for PBEsol, 35% for LDA and 50% for HSE06.", "A doped cell's stress-free phases are searched twice, the second time harder. So a lower form may remain.", "Another quasi-random arrangement of the dopants changed 84 energies between phases by 24% on average, and 28 meV per formula unit at most."], "doubts": ["Some of these results are doubtful; see the notes after them."], "energy_over_the_polar_phase_meV_per_formula_unit": {"monoclinic (P2₁/c)": {"r²SCAN+rVV10": 9.2, "r²SCAN": -9.1, "PBEsol": -8.2, "HSE06": -25.7, "methods_agree_on_the_sign": "no among these, but the polar phase isn't kept in LDA"}, "antipolar orthorhombic (Pbca)": {"r²SCAN+rVV10": 0.9, "r²SCAN": 2.1, "PBEsol": 1.5, "HSE06": 2.4, "methods_agree_on_the_sign": "too close to tell among these, but the polar phase isn't kept in LDA"}, "tetragonal (P4₂/nmc)": {"r²SCAN+rVV10": -35.6, "r²SCAN": -32.0, "PBEsol": -34.8, "HSE06": -30.5, "methods_agree_on_the_sign": "yes among these, but the polar phase isn't kept in LDA"}}, "lowest_of_these": {"r²SCAN+rVV10": "tetragonal", "r²SCAN": "tetragonal", "PBEsol": "tetragonal", "HSE06": "tetragonal"}, "r²SCAN+rVV10_over_the_polar_phase_in_two_other_quasi_random_arrangements_searched_once_meV_per_formula_unit": [{"monoclinic": -15.1, "antipolar": -13.4, "tetragonal": -69.2}, {"monoclinic": -7.5, "antipolar": -14.0, "tetragonal": -66.0}], "changes": {"from": "ZrO2, stress-free", "the monoclinic (P2₁/c) phase's energy over the polar phase's, in meV per formula unit": {"r²SCAN+rVV10": 43.4, "r²SCAN": 41.3, "PBEsol": 44.5, "HSE06": 37.0, "methods_agree_on_the_sign": "yes among these, but the polar phase isn't kept in LDA"}, "the antipolar orthorhombic (Pbca) phase's energy over the polar phase's, in meV per formula unit": {"r²SCAN+rVV10": 14.7, "r²SCAN": 12.1, "PBEsol": 12.7, "HSE06": 9.8, "methods_agree_on_the_sign": "yes among these, but the polar phase isn't kept in LDA"}, "the tetragonal (P4₂/nmc) phase's energy over the polar phase's, in meV per formula unit": {"r²SCAN+rVV10": -62.4, "r²SCAN": -62.4, "PBEsol": -60.8, "HSE06": -62.2, "methods_agree_on_the_sign": "yes among these, but the polar phase isn't kept in LDA"}, "the polar phase's gap, in eV": {"r²SCAN+rVV10": -2.27, "r²SCAN": -2.29, "PBEsol": -1.98, "HSE06": -1.94, "methods_agree_on_the_sign": "yes among these, but the polar phase isn't kept in LDA"}, "the polar phase's last filled and first empty levels, in eV": {"HSE06": [0.05, -1.89]}}, "phases": {"polar orthorhombic (Pca2₁)": {"search": "PET-MAD relaxed 379 starts, of which 116 kept this phase, and r²SCAN+rVV10 refined 4.", "r²SCAN+rVV10": {"a_b_c_A": [5.263, 5.147, 5.143], "volume_per_cation_site_A3": 34.83, "by_element": {"Y": {"coordination": 6.7, "bond_A": 2.279, "bader_charge_e": 2.25}, "Zr": {"coordination": 6.5, "bond_A": 2.144, "bader_charge_e": 2.68}, "Ce": {"coordination": 7.5, "bond_A": 2.319, "bader_charge_e": 2.4}, "O": {"coordination": 3.4, "bond_A": 2.165, "bader_charge_e": -1.35}}, "mean_anion_shifts_from_fluorite_A": {"tetragonal_along_a": 0.273, "polar_along_c": 0.206, "antipolar_along_c": 0.196}, "rms_shift_from_the_pure_phase_A": 0.3}, "r²SCAN": {"a_b_c_A": [5.281, 5.158, 5.156]}, "PBEsol": {"a_b_c_A": [5.247, 5.135, 5.13]}, "gap_eV": {"r²SCAN+rVV10": 2.13, "r²SCAN": 2.11, "PBEsol": 1.89, "HSE06": 3.58}, "lowest_sites_found": [{"what": "anion vacancy", "bonded_sites": ["Zr", "Zr", "Zr"], "nearest_dopant_A": 3.5, "nearest_vacancy_A": 2.7}, {"what": "anion vacancy", "bonded_sites": ["Zr", "Zr", "Zr"], "nearest_dopant_A": 3.5, "nearest_vacancy_A": 2.7}]}, "monoclinic (P2₁/c)": {"search": "PET-MAD relaxed 251 starts, of which 169 kept this phase, and r²SCAN+rVV10 refined 18.", "r²SCAN+rVV10": {"a_b_c_A": [5.38, 5.217, 5.228], "angles_deg": [90.0, 90.0, 98.6], "volume_per_cation_site_A3": 36.28, "by_element": {"Y": {"coordination": 6.6, "bond_A": 2.279, "bader_charge_e": 2.25}, "Zr": {"coordination": 6.5, "bond_A": 2.136, "bader_charge_e": 2.67}, "Ce": {"coordination": 6.7, "bond_A": 2.272, "bader_charge_e": 2.4}, "O": {"coordination": 3.4, "bond_A": 2.156, "bader_charge_e": -1.34}}}, "r²SCAN": {"a_b_c_A": [5.398, 5.234, 5.241], "angles_deg": [90.0, 90.0, 98.8]}, "PBEsol": {"a_b_c_A": [5.365, 5.212, 5.224], "angles_deg": [90.0, 90.0, 99.1]}, "LDA": {"a_b_c_A": [5.319, 5.171, 5.183], "angles_deg": [90.0, 90.0, 98.9]}, "gap_eV": {"r²SCAN+rVV10": 2.19, "r²SCAN": 2.19, "PBEsol": 1.98, "LDA": 2.0, "HSE06": 3.78}, "last_filled_and_first_empty_levels'_shifts_from_the_polar_phase_eV": {"HSE06": [-0.09, 0.11]}, "lowest_sites_found": [{"what": "anion vacancy", "bonded_sites": ["Y", "Zr", "Zr"], "nearest_dopant_A": 2.2, "nearest_vacancy_A": 6.3}, {"what": "anion vacancy", "bonded_sites": ["Zr", "Zr", "Zr"], "nearest_dopant_A": 3.6, "nearest_vacancy_A": 6.3}]}, "antipolar orthorhombic (Pbca)": {"search": "PET-MAD relaxed 203 starts, of which 185 kept this phase, and r²SCAN+rVV10 refined 18.", "r²SCAN+rVV10": {"a_b_c_A": [5.253, 5.118, 5.17], "volume_per_cation_site_A3": 34.75, "by_element": {"Y": {"coordination": 6.7, "bond_A": 2.293, "bader_charge_e": 2.25}, "Zr": {"coordination": 6.6, "bond_A": 2.147, "bader_charge_e": 2.68}, "Ce": {"coordination": 7.2, "bond_A": 2.311, "bader_charge_e": 2.41}, "O": {"coordination": 3.4, "bond_A": 2.167, "bader_charge_e": -1.35}}}, "r²SCAN": {"a_b_c_A": [5.27, 5.127, 5.185]}, "PBEsol": {"a_b_c_A": [5.234, 5.107, 5.156]}, "gap_eV": {"r²SCAN+rVV10": 2.15, "r²SCAN": 2.11, "PBEsol": 1.92, "HSE06": 3.67}, "last_filled_and_first_empty_levels'_shifts_from_the_polar_phase_eV": {"HSE06": [-0.04, 0.05]}, "lowest_sites_found": [{"what": "anion vacancy", "bonded_sites": ["Zr", "Zr", "Zr"], "nearest_dopant_A": 3.7, "nearest_vacancy_A": 4.8}, {"what": "anion vacancy", "bonded_sites": ["Y", "Zr", "Zr"], "nearest_dopant_A": 2.1, "nearest_vacancy_A": 4.8}]}, "tetragonal (P4₂/nmc)": {"search": "PET-MAD relaxed 171 starts, of which 171 kept this phase, and r²SCAN+rVV10 refined 18.", "r²SCAN+rVV10": {"a_b_c_A": [5.158, 5.141, 5.18], "volume_per_cation_site_A3": 34.33, "by_element": {"Y": {"coordination": 7.4, "bond_A": 2.316, "bader_charge_e": 2.26}, "Zr": {"coordination": 6.7, "bond_A": 2.156, "bader_charge_e": 2.69}, "Ce": {"coordination": 7.7, "bond_A": 2.309, "bader_charge_e": 2.41}, "O": {"coordination": 3.5, "bond_A": 2.181, "bader_charge_e": -1.35}}, "rms_shift_from_the_pure_phase_A": 0.23, "share_of_Hf_and_Zr_with_eight_bonds_of_those_that_vacancies_allow": 0.77}, "r²SCAN": {"a_b_c_A": [5.171, 5.164, 5.219]}, "PBEsol": {"a_b_c_A": [5.143, 5.127, 5.159]}, "LDA": {"a_b_c_A": [5.101, 5.086, 5.107]}, "gap_eV": {"r²SCAN+rVV10": 2.36, "r²SCAN": 2.18, "PBEsol": 2.11, "LDA": 2.19, "HSE06": 3.86}, "last_filled_and_first_empty_levels'_shifts_from_the_polar_phase_eV": {"HSE06": [-0.15, 0.13]}, "lowest_sites_found": [{"what": "anion vacancy", "bonded_sites": ["Y", "Zr", "Zr", "Zr"], "nearest_dopant_A": 2.4, "nearest_vacancy_A": 5.8}, {"what": "anion vacancy", "bonded_sites": ["Zr", "Zr", "Zr", "Zr"], "nearest_dopant_A": 4.0, "nearest_vacancy_A": 5.8}]}, "non-polar orthorhombic (Pbcn)": {"search": "PET-MAD relaxed 387 starts, of which 0 kept this phase, and r²SCAN+rVV10 refined 2.", "not_found": "In r²SCAN+rVV10 it relaxed to a structure nearer to the tetragonal phase. It ended 0.21 Å rms from the pure tetragonal phase, with 1 atom over 0.7 Å from its sites, and 14% of the way to the polar phase. That end lies at -22.2 meV per formula unit from the polar phase."}}, "r²SCAN+rVV10_structure_of_the_polar_phase": {"cell_A": [[10.526, 0.0, 0.0], [0.0, 10.294, 0.0], [0.0, 0.0, 10.286]], "fractional_positions": {"Y": "0.0092 0.0016 0.0016; 0.4979 0.5081 0.4968; 0.4912 0.7451 0.7526; 0.7463 0.5034 0.2494", "Zr": "0.0126 0.0087 0.4996; 0.9889 0.2400 0.2491; 0.9771 0.2450 0.7472; 0.0167 0.5094 0.9918; 0.0093 0.5113 0.4979; 0.9886 0.7415 0.2509; 0.9829 0.7479 0.7474; 0.2386 0.0019 0.2535; 0.2307 0.0142 0.7490; 0.2392 0.2436 0.0057; 0.2612 0.2395 0.4968; 0.2329 0.5159 0.7401; 0.2651 0.7453 0.9987; 0.2634 0.7500 0.5044; 0.5162 0.0018 0.0072; 0.5113 0.0066 0.5010; 0.4881 0.2334 0.7497; 0.5143 0.5183 0.0010; 0.4912 0.7439 0.2530; 0.7413 0.9972 0.2573; 0.7329 0.0097 0.7513; 0.7684 0.2396 0.0139; 0.7618 0.2417 0.4893; 0.7469 0.5096 0.7548; 0.7677 0.7403 0.9987; 0.7618 0.7372 0.5010", "Ce": "0.2461 0.5008 0.2495; 0.5003 0.2470 0.2401", "O": "0.1379 0.1359 0.1345; 0.1149 0.1427 0.3794; 0.1320 0.1503 0.6262; 0.1033 0.1524 0.8741; 0.1013 0.3785 0.1396; 0.1557 0.3960 0.4224; 0.0683 0.4076 0.6683; 0.1769 0.4022 0.9019; 0.1344 0.6398 0.1179; 0.1148 0.6421 0.3758; 0.1287 0.6478 0.6219; 0.1156 0.6417 0.8697; 0.0740 0.9023 0.1886; 0.1797 0.9130 0.4320; 0.0629 0.9165 0.6777; 0.1878 0.9079 0.9191; 0.3801 0.1050 0.1205; 0.3656 0.1132 0.3764; 0.3781 0.1107 0.6218; 0.3556 0.1439 0.8704; 0.3715 0.3686 0.0903; 0.3861 0.3642 0.3720; 0.3518 0.3613 0.6508; 0.3934 0.6193 0.1246; 0.3640 0.6254 0.3749; 0.3713 0.6175 0.6260; 0.3628 0.5992 0.8796; 0.3192 0.8425 0.1765; 0.4283 0.8514 0.4232; 0.3143 0.8570 0.6714; 0.4294 0.8462 0.9346; 0.6456 0.1253 0.1275; 0.6190 0.1268 0.3778; 0.6278 0.1628 0.6272; 0.6055 0.1384 0.8827; 0.6237 0.3786 0.0902; 0.6444 0.3747 0.3962; 0.5776 0.4001 0.8161; 0.6293 0.6400 0.1246; 0.6178 0.6473 0.3778; 0.6397 0.6174 0.6274; 0.6312 0.6343 0.8837; 0.5723 0.9058 0.1776; 0.6804 0.9017 0.4279; 0.5702 0.9254 0.6728; 0.6803 0.9035 0.9221; 0.8814 0.1136 0.1315; 0.8688 0.1099 0.3751; 0.8792 0.1124 0.6239; 0.8543 0.1187 0.8735; 0.8576 0.3512 0.1497; 0.9101 0.3564 0.4042; 0.8081 0.3542 0.6502; 0.8946 0.3654 0.8965; 0.8952 0.6119 0.1198; 0.8697 0.6151 0.3809; 0.8858 0.6119 0.6283; 0.8692 0.6077 0.8741; 0.8224 0.8417 0.1716; 0.9274 0.8482 0.4245; 0.8125 0.8438 0.6755; 0.9255 0.8335 0.9174"}}, "notes_on_the_results": {"doubts": ["The cell that is listed as the polar phase is strongly distorted, and lies 38% of the way to the tetragonal phase. The other energies count from it.", "In LDA, the polar phase distorted past our own limits for counting it as that phase, or changed its variant. It ended 0.33 Å rms from the pure polar phase, with 7 atoms over 0.7 Å from its sites, and 45% of the way to the tetragonal phase.", "The cell that is listed as the antipolar phase is strongly distorted, and lies 25% of the way to the cubic phase.", "In LDA, the antipolar phase relaxed to a structure nearer to the cubic phase. It ended 0.23 Å rms from the pure cubic phase, with 1 atom over 0.7 Å from its sites, and 14% of the way to the polar phase.", "Of the Hf and Zr that could have eight bonds in the tetragonal cell, fewer keep them in r²SCAN (46%) than in r²SCAN+rVV10 (77%). So that cell has distorted there, and part of the difference between the functionals is one of structure."]}, "run_times": ["one phase's search with PET-MAD, and its r²SCAN+rVV10 relaxations in our DFT code, 20 runs (94 atoms): 833 to 10,073 s each on 8 vCPUs (AMD EPYC, Intel Xeon).", "tighter r²SCAN+rVV10 relaxations of the phases in our DFT code, 12 runs (94 atoms): 66 to 400 s each on 8 vCPUs (AMD EPYC, Intel Xeon).", "r²SCAN+rVV10 single points in our DFT code, with a search for lower electronic states and Bader charges (94 atoms): 2,152 s on 8 vCPUs (Intel Xeon).", "the phases, bands and saddle relaxed again in r²SCAN, in our DFT code, with steps from PET-MAD (94 atoms): 1,146 s on 8 vCPUs (Intel Xeon).", "tighter r²SCAN relaxations of the phases in our DFT code (94 atoms): 230 s on 8 vCPUs (Intel Xeon).", "r²SCAN single points in our DFT code, with a search for lower electronic states (94 atoms): 822 s on 8 vCPUs (Intel Xeon).", "the phases, bands and saddle relaxed again in PBEsol, in our DFT code, with steps from PET-MAD (94 atoms): 903 s on 8 vCPUs (Intel Xeon).", "tighter PBEsol relaxations of the phases in our DFT code (94 atoms): 405 s on 8 vCPUs (Intel Xeon).", "PBEsol single points in our DFT code, with a search for lower electronic states (94 atoms): 474 s on 8 vCPUs (Intel Xeon).", "the phases, bands and saddle relaxed again in LDA, in our DFT code, with steps from PET-MAD (94 atoms): 518 s on 8 vCPUs (Intel Xeon).", "tighter LDA relaxations of the phases in our DFT code (94 atoms): 106 s on 8 vCPUs (Intel Xeon).", "LDA single points in our DFT code, with a search for lower electronic states (94 atoms): 117 s on 8 vCPUs (Intel Xeon).", "HSE06 single points in our DFT code, with a search for lower electronic states (94 atoms): 4,835 s on 16 vCPUs (Intel Xeon).", "r²SCAN+rVV10 single points in our DFT code, with a search for lower electronic states, 2 runs (94 atoms): 365 to 392 s each on 8 vCPUs (Intel Xeon)."]}